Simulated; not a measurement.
{"formula": "V4NiRu5", "space_group": "P4/mmm", "property": "electric field gradients and quadrupole couplings", "method": {"name": "r²SCAN", "program": "our DFT code", "known_error": "In our tests on 74 crystals, none a known magnet or with a U, 83 quadrupole couplings lay typically 10% from the measured ones, but small ones can be far off, and in four salts with nearly degenerate d orbitals Fe's Mössbauer splittings were mostly 1.6 to 3 times too large."}, "notes": ["The gradients are for atoms at rest. Vzz is the tensor's principal value of largest size. A coupling is the size of eQVzz/h, for the isotope's tabulated quadrupole moment Q (Stone, IAEA, INDC(NDS)-0833, 2021). A site's number counts its element's sites in the structure's order.", "The gradient at Ni is less sure than the known error says. In our repeats of gradients over 0.3 × 10²¹ V/m² that passed our other checks, our DFT code's and VASP's sizes differed by over a quarter at 17 of 48 sites of Ni and 12 of 44 of Ir, against 4% of all others.", "The gradients are those of the magnetic state, whose order, uneven filling of the orbitals or slight distortion can give a site a gradient or an asymmetry that the structure's symmetry forbids. Where it makes a site's atoms differ, the largest is given. An NQR line leaves out the hyperfine field of that order, which would split it.", "The remaining notes are on the crystal's structure and ground state.", "r²SCAN can give a metal moments that are too large, or that the real one lacks, and can choose the wrong order."], "caution": "Some of these results are doubtful; see the notes after them.", "values": {"sites": {"V1": {"Vzz_1e21_V_per_m2": 1.17, "asymmetry": 0.0, "Vzz_axis": "along c (towards a neighbouring Ni)", "isotope": "51V", "quadrupole_coupling_size_MHz": 1.48, "highest_NQR_line_MHz": 0.317}, "V2": {"Vzz_1e21_V_per_m2": 0.06, "asymmetry": 0.0, "Vzz_axis": "along c", "isotope": "51V", "quadrupole_coupling_size_MHz": 0.074, "highest_NQR_line_MHz": 0.016}, "Ni": {"Vzz_1e21_V_per_m2": 4.79, "asymmetry": 0.0, "isotope": "61Ni", "quadrupole_coupling_size_MHz": 18.8, "highest_NQR_line_MHz": 9.38}, "Ru1": {"Vzz_1e21_V_per_m2": -1.61, "asymmetry": 0.0, "isotope": "101Ru", "quadrupole_coupling_size_MHz": 17.9, "highest_NQR_line_MHz": 5.38}, "Ru2": {"Vzz_1e21_V_per_m2": -6.13, "asymmetry": 0.0, "isotope": "101Ru", "quadrupole_coupling_size_MHz": 68.2, "highest_NQR_line_MHz": 20.5}, "Ru3": {"Vzz_1e21_V_per_m2": -2.51, "asymmetry": 0.0, "isotope": "101Ru", "quadrupole_coupling_size_MHz": 28.0, "highest_NQR_line_MHz": 8.39}}}, "structure": {"cell": {"a": 3.013, "c": 14.481}, "sites": [["V", "2g", 0, 0, 0.1849], ["V", "2g", 0, 0, 0.3955], ["Ni", "1a", 0, 0, 0], ["Ru", "1d", 0.5, 0.5, 0.5], ["Ru", "2h", 0.5, 0.5, 0.0972], ["Ru", "2h", 0.5, 0.5, 0.2958]], "relaxed_in": "r²SCAN", "starting_structure": "a calculated one from the Alexandria database"}, "ground_state": {"method": "r²SCAN", "program": "our DFT code", "energy_above_hull_meV_per_atom": 45, "magnetic_order": "ferrimagnetic"}, "notes_on_the_results": {"notes": ["By Löwdin's projections, V1's d orbitals hold 3.82 electrons, and dxy + dx²−y² − (dxz + dyz)/2 − dz² is +0.10, with z along the axis of Vzz; V2's d orbitals hold 3.80 electrons, and dxy + dx²−y² − (dxz + dyz)/2 − dz² is 0.00, with z along the axis of Vzz. These counts move charge from anions to cations, so they compare only between sites with like neighbours, and to about 0.03 electron. A positive imbalance makes Vzz more positive, but uneven p orbitals, which aren't counted, often outweigh it.", "At Ni, Ru1, Ru2 and Ru3, a coarser mesh of k-points may change the gradient by up to a quarter, or by 0.04 × 10²¹ V/m² where it is small."]}, "run_times": {"this_property": ["Our DFT code, r²SCAN single point with electric field gradients, 2 runs (10 atoms, spin-polarised): 67 s (1,350 k-points) and 1.9 min (2,888 k-points) on 16 vCPUs (AMD EPYC).", "Our DFT code, r²SCAN single point (10 atoms, 676 k-points, spin-polarised): 1.9 min on 4 vCPUs (AMD EPYC).", "Together these used 56 vCPU-minutes."]}}